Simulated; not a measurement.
{"material": "amorphous SiO₂/largely crystalline HfO₂ with an oxide layer of 75% U and 25% Yb", "family": "dipole layers between amorphous silica and largely crystalline hafnia", "design": {"dopant": "U", "codopant": "Yb", "share": 25}, "added_cations_1e14_per_cm2": {"U": 5.44, "Yb": 1.81}, "method": "Learned potentials made this structure. NEP89 quenched the two films, and PET-MAD relaxed them, and then, with every mass set to 25 u, melted the middle of the stack at 5000 K, held it at 3200 K for 4.5 ps, cooled it to 1400 K in 9 ps and then to 100 K, and relaxed it. r²SCAN in VASP at 420 eV (PAW, Γ point, dipole correction) then relaxed it for up to 12 steps, towards 0.12 eV/Å. Atoms tagged 0 stayed where the potentials put them, and those tagged 2 moved as one body. A threshold shift is the vacuum step of a blank, which is the same stack with a layer of HfO₂, less this stack's. The learned potential is poor for open 4f shells, so it melted Lu in place of Yb, and only the DFT relaxation tells the two apart. There Yb is trivalent, with its 4f electrons held in the core, so their levels are left out of the gap. Our DFT code has no PAW file of Eu, Gd or Yb with 4f in the core, so VASP calculated these cells. The undoped ones are our DFT code's.", "check_against_measurements": "This method missed its check: for six elements, differences between mean shifts were 0.32 V off, where 0.25 was allowed and predicting no change gives 0.44. That supports a large change's direction, and not its size. The other quantities are unchecked. No measured shift was compared for U. No measured shift was compared for Yb.", "limits": "There is no silicon channel, gate metal or fixed charge, and the layer was put at the interface by hand. The potentials have no explicit long-range electrostatics. PET-MAD's energies favour large dipoles more than r²SCAN's do, so it probably exaggerates differences between layers. The slab's free faces can set its gap. The melt's height is fixed by an assumed volume for each oxide, which the added thickness mostly repeats.", "note": "This is one small glass. Its step scatters from glass to glass by 0.6 to 1.2 V, depending on the layer, so only the mean of many is a prediction. A state's shares are of its weight inside VASP's PAW spheres, and another division would give other shares.", "zero_of_the_shifts": "The blank only adds HfO₂ to HfO₂, which should shift nothing, yet its vacuum step lies 0.26 ± 0.05 V from that of the stack with no layer, for an unknown cause. So the zero of these shifts is unsure by about that much, and those from the blank were mostly more negative than the measured ones. This layer's mean shift is negative from the blank and positive from the stack with no layer, so the calculation doesn't show which way it moves a threshold.", "threshold_shift_of_all_cells_V": {"mean": -0.079, "standard_error": 0.065, "cells": 127, "mean_from_the_stack_with_no_layer": 0.186}, "r2SCAN": {"vacuum_step_hafnia_less_silica_eV": -1.319, "slab_gap_eV": 1.047, "highest_filled_state_shares": {"O": 0.88, "Si": 0.0, "Hf": 0.0, "U": 0.09, "Yb": 0.02}, "lowest_empty_state_shares": {"O": 0.04, "Si": 0.0, "Hf": 0.0, "U": 0.96, "Yb": 0.0}, "threshold_shift_V": -0.032, "largest_force_left_eV_per_angstrom": 0.377, "dopants": {"U": {"effective_coordination_number": 3.93, "oxygen_bond_angstrom": 1.986, "share_of_its_oxygens_on_Si": 0.05, "share_of_its_oxygens_on_Hf": 0.41}, "Yb": {"effective_coordination_number": 5.03, "oxygen_bond_angstrom": 2.185, "share_of_its_oxygens_on_Si": 0.5, "share_of_its_oxygens_on_Hf": 0.0}}, "Si_O_Si_bridges": 45, "oxygens_on_one_Si": 6, "O_O_bonds": 0}, "structure_from_the_learned_potentials": {"cell_angstrom": [10.5, 10.5, 30.0], "elements": "O O O O Si O O Si O Si O Si O O O O O Si Si O O Si Si Si O Si O O O Si O O O Si Si O O O Si O Si O O Si O Si O O Si O O O O O Si O O O O O O Si O Si Si O O O Si O O Si O O Hf O O O O O Hf O Hf Hf O O O Hf Hf O Hf Hf O O Hf Hf O O O O O O O O O Hf O O Hf Hf O O O O O O O Hf O O O Hf Hf Hf O Hf Hf O O O Hf O O O Hf O O O Hf O Hf O Hf O O O O O O O O U O O O U Yb O O O U U O O O O U U O O Yb O O", "tags": "11101010110011101010101001111111010100000111000000000001100111001111000111221212221211212222211111112212122121221211212111211122221221122111212211111111111111111111111111111", "positions_angstrom": [[2.807, 5.612, 11.877], [7.677, 8.375, 9.667], [0.692, 5.123, 14.316], [5.884, 2.443, 5.607], [0.351, 1.704, 11.462], [0.564, 1.267, 5.522], [6.993, 1.669, 12.088], [8.22, 1.629, 8.407], [8.695, 6.08, 9.753], [3.035, 5.969, 10.33], [4.979, 0.571, 7.373], [3.121, 4.092, 7.79], [6.5, 9.546, 11.767], [0.255, 9.034, 9.764], [1.23, 8.563, 12.1], [8.508, 2.124, 5.368], [9.054, 8.571, 11.838], [9.2, 8.319, 5.984], [1.52, 8.276, 9.115], [8.0, 7.351, 5.378], [5.712, 0.874, 9.963], [5.835, 0.018, 8.626], [7.543, 8.386, 11.287], [1.862, 1.843, 8.884], [3.276, 1.653, 5.738], [4.243, 8.047, 9.058], [8.367, 2.049, 9.92], [3.282, 4.81, 9.237], [9.373, 5.519, 12.544], [9.606, 4.932, 14.127], [7.572, 4.172, 11.32], [1.694, 6.78, 9.776], [7.012, 6.582, 7.655], [8.226, 5.661, 11.307], [3.934, 6.487, 6.277], [2.963, 8.994, 9.365], [9.583, 1.3, 7.604], [5.411, 6.386, 5.583], [4.66, 1.943, 6.557], [0.157, 7.94, 5.335], [6.974, 6.236, 6.054], [10.237, 0.256, 11.728], [3.094, 1.893, 9.972], [8.108, 2.635, 11.392], [1.915, 0.639, 7.793], [9.534, 1.0, 6.001], [1.792, 3.168, 7.922], [2.84, 7.321, 5.418], [8.152, 7.243, 8.616], [7.395, 0.229, 8.219], [2.162, 9.77, 5.532], [4.149, 7.168, 7.719], [7.429, 4.682, 5.736], [3.195, 5.057, 6.502], [1.643, 8.293, 5.915], [4.367, 0.761, 12.044], [4.334, 6.978, 10.265], [9.048, 9.944, 5.733], [7.467, 2.858, 7.649], [7.178, 6.845, 11.744], [3.965, 3.289, 12.306], [5.892, 0.57, 11.543], [4.41, 3.12, 7.646], [1.981, 0.748, 6.147], [3.332, 1.997, 11.627], [0.564, 1.875, 9.856], [5.49, 8.992, 8.848], [10.354, 7.816, 14.26], [7.337, 3.072, 6.041], [9.196, 7.953, 7.587], [1.437, 8.235, 7.512], [10.49, 9.218, 11.383], [2.141, 3.309, 19.014], [5.662, 6.106, 19.058], [2.154, 0.464, 24.237], [0.401, 6.862, 24.661], [8.468, 9.64, 16.756], [2.157, 9.71, 22.653], [4.432, 0.562, 14.724], [5.654, 9.718, 22.649], [9.153, 0.465, 24.235], [5.654, 7.191, 22.85], [9.137, 10.02, 20.526], [5.654, 0.468, 24.233], [10.472, 1.935, 17.023], [7.418, 2.364, 17.065], [5.654, 1.941, 22.843], [7.315, 2.069, 19.29], [7.405, 8.304, 23.133], [7.404, 4.422, 24.606], [5.653, 5.717, 24.238], [0.405, 3.05, 23.135], [3.905, 4.421, 24.61], [5.626, 3.359, 19.104], [7.356, 7.324, 19.336], [0.512, 1.95, 19.202], [7.447, 5.865, 20.768], [3.795, 5.849, 20.665], [3.933, 8.558, 20.962], [9.183, 6.115, 18.88], [0.404, 4.42, 24.606], [9.154, 7.186, 22.84], [0.424, 8.56, 20.998], [7.407, 6.864, 24.66], [10.485, 4.689, 16.966], [7.405, 3.054, 23.132], [2.154, 7.183, 22.847], [4.014, 2.064, 17.167], [3.903, 8.302, 23.137], [9.146, 4.724, 20.556], [7.404, 9.672, 24.608], [0.402, 9.67, 24.604], [7.442, 3.314, 20.994], [2.154, 1.933, 22.845], [9.017, 3.567, 14.793], [3.922, 0.595, 20.724], [3.902, 6.863, 24.665], [5.606, 4.723, 20.54], [9.155, 1.936, 22.845], [9.182, 8.57, 19.095], [7.515, 0.988, 14.862], [2.131, 4.671, 20.468], [3.903, 3.054, 23.135], [3.941, 7.306, 19.214], [5.686, 0.844, 18.908], [2.193, 9.949, 20.526], [2.153, 5.714, 24.238], [5.653, 4.469, 22.651], [3.903, 1.613, 24.661], [3.905, 9.671, 24.61], [3.9, 2.051, 19.224], [7.403, 1.615, 24.658], [9.151, 9.714, 22.65], [7.395, 8.574, 20.989], [5.649, 9.972, 20.498], [9.155, 4.463, 22.649], [0.404, 1.611, 24.664], [0.419, 5.866, 20.686], [0.434, 7.395, 19.303], [5.348, 3.315, 14.962], [9.154, 5.716, 24.232], [0.299, 3.291, 20.868], [0.405, 8.299, 23.132], [2.156, 4.462, 22.654], [5.677, 8.561, 19.034], [7.386, 6.647, 17.166], [8.862, 5.995, 15.194], [2.147, 0.806, 18.949], [0.614, 7.386, 16.93], [7.267, 8.282, 14.728], [3.899, 7.162, 17.069], [5.549, 7.747, 15.747], [7.373, 0.594, 20.778], [2.982, 4.54, 15.939], [9.122, 1.016, 19.04], [8.641, 4.996, 17.069], [1.354, 6.708, 12.95], [5.544, 9.421, 16.461], [2.086, 6.006, 18.713], [3.864, 3.333, 20.981], [9.244, 8.526, 15.511], [5.435, 1.574, 15.876], [8.807, 3.653, 18.838], [2.162, 8.522, 19.087], [9.63, 2.664, 12.026], [0.424, 0.568, 20.735], [9.028, 1.457, 15.882], [1.959, 6.018, 16.388], [5.452, 6.165, 14.759], [1.779, 1.864, 12.204], [3.997, 4.66, 13.864], [2.749, 6.72, 14.552], [10.067, 10.455, 14.974]]}, "structure_after_r2SCAN": {"cell_angstrom": [10.5, 10.5, 30.0], "elements": "O O O O Si O O Si O Si O Si O O O O O Si Si O O Si Si Si O Si O O O Si O O O Si Si O O O Si O Si O O Si O Si O O Si O O O O O Si O O O O O O Si O Si Si O O O Si O O Si O O Hf O O O O O Hf O Hf Hf O O O Hf Hf O Hf Hf O O Hf Hf O O O O O O O O O Hf O O Hf Hf O O O O O O O Hf O O O Hf Hf Hf O Hf Hf O O O Hf O O O Hf O O O Hf O Hf O Hf O O O O O O O O U O O O U Yb O O O U U O O O O U U O O Yb O O", "tags": "11101010110011101010101001111111010100000111000000000001100111001111000111221212221211212222211111112212122121221211212111211122221221122111212211111111111111111111111111111", "positions_angstrom": [[2.69, 5.574, 11.856], [7.674, 8.384, 9.647], [0.47, 5.076, 14.196], [5.884, 2.443, 5.607], [0.337, 1.749, 11.448], [0.564, 1.267, 5.522], [7.0, 1.686, 12.068], [8.22, 1.629, 8.407], [8.695, 6.076, 9.708], [2.996, 5.963, 10.325], [4.979, 0.571, 7.373], [3.121, 4.092, 7.79], [6.487, 9.568, 11.739], [0.215, 9.061, 9.731], [1.19, 8.607, 12.059], [8.508, 2.124, 5.368], [9.023, 8.6, 11.814], [9.2, 8.319, 5.984], [1.492, 8.293, 9.112], [8.0, 7.351, 5.378], [5.714, 0.901, 9.952], [5.835, 0.018, 8.626], [7.511, 8.404, 11.257], [1.862, 1.843, 8.884], [3.276, 1.653, 5.738], [4.224, 8.046, 9.061], [8.384, 2.042, 9.916], [3.252, 4.818, 9.232], [9.312, 5.554, 12.406], [9.383, 4.938, 13.988], [7.511, 4.175, 11.246], [1.635, 6.794, 9.816], [7.012, 6.582, 7.655], [8.14, 5.665, 11.208], [3.934, 6.487, 6.277], [2.94, 8.986, 9.381], [9.583, 1.3, 7.604], [5.411, 6.386, 5.583], [4.66, 1.943, 6.557], [0.157, 7.94, 5.335], [6.974, 6.236, 6.054], [10.195, 0.307, 11.682], [3.098, 1.818, 9.95], [8.094, 2.655, 11.36], [1.915, 0.639, 7.793], [9.534, 1.0, 6.001], [1.792, 3.168, 7.922], [2.84, 7.321, 5.418], [8.152, 7.243, 8.616], [7.395, 0.229, 8.219], [2.162, 9.77, 5.532], [4.149, 7.168, 7.719], [7.429, 4.682, 5.736], [3.195, 5.057, 6.502], [1.643, 8.293, 5.915], [4.37, 0.75, 12.052], [4.29, 6.972, 10.276], [9.048, 9.944, 5.733], [7.467, 2.858, 7.649], [7.122, 6.858, 11.676], [3.964, 3.297, 12.154], [5.893, 0.595, 11.528], [4.41, 3.12, 7.646], [1.981, 0.748, 6.147], [3.326, 1.96, 11.59], [0.565, 1.943, 9.853], [5.466, 9.002, 8.882], [10.222, 7.795, 14.072], [7.337, 3.072, 6.041], [9.196, 7.953, 7.587], [1.437, 8.235, 7.512], [10.451, 9.273, 11.343], [1.574, 3.364, 18.71], [5.119, 6.18, 18.748], [1.592, 0.546, 23.868], [-0.16, 6.945, 24.293], [8.176, 9.712, 16.438], [1.596, 9.793, 22.284], [3.817, 0.598, 14.687], [5.093, 9.8, 22.281], [8.591, 0.547, 23.866], [5.092, 7.273, 22.482], [8.583, 10.087, 20.186], [5.092, 0.55, 23.865], [9.996, 1.984, 16.726], [6.936, 2.381, 16.8], [5.092, 2.023, 22.475], [6.77, 2.132, 18.978], [6.843, 8.387, 22.764], [6.843, 4.505, 24.238], [5.092, 5.8, 23.87], [-0.156, 3.132, 22.766], [3.344, 4.504, 24.241], [5.081, 3.404, 18.778], [6.803, 7.391, 19.022], [-0.039, 2.006, 18.882], [6.914, 5.932, 20.419], [3.23, 5.918, 20.31], [3.397, 8.643, 20.615], [8.617, 6.171, 18.522], [-0.158, 4.502, 24.238], [8.593, 7.268, 22.472], [-0.135, 8.652, 20.632], [6.845, 6.947, 24.292], [10.015, 4.814, 16.75], [6.843, 3.137, 22.764], [1.592, 7.266, 22.478], [3.384, 2.122, 16.883], [3.341, 8.385, 22.768], [8.609, 4.801, 20.227], [6.843, 9.755, 24.24], [-0.159, 9.752, 24.235], [6.9, 3.396, 20.639], [1.592, 2.016, 22.477], [8.638, 3.624, 14.6], [3.381, 0.662, 20.358], [3.34, 6.945, 24.296], [5.054, 4.784, 20.196], [8.594, 2.019, 22.477], [8.611, 8.61, 18.787], [6.98, 0.945, 14.688], [1.586, 4.739, 20.138], [3.342, 3.136, 22.766], [3.432, 7.395, 18.912], [5.142, 0.909, 18.487], [1.632, 10.016, 20.181], [1.592, 5.796, 23.87], [5.092, 4.551, 22.283], [3.342, 1.696, 24.292], [3.344, 9.754, 24.242], [3.314, 2.128, 18.901], [6.841, 1.697, 24.29], [8.59, 9.796, 22.282], [6.825, 8.653, 20.64], [5.092, 10.043, 20.149], [8.593, 4.545, 22.28], [-0.158, 1.694, 24.296], [-0.115, 5.936, 20.284], [-0.123, 7.486, 18.942], [4.946, 3.211, 14.878], [8.592, 5.798, 23.864], [-0.271, 3.373, 20.523], [-0.157, 8.382, 22.764], [1.595, 4.544, 22.285], [5.139, 8.63, 18.699], [6.819, 6.629, 16.821], [8.583, 6.051, 14.961], [1.582, 0.863, 18.629], [0.041, 7.548, 16.71], [6.965, 8.225, 14.484], [3.463, 7.292, 16.762], [5.178, 7.739, 15.418], [6.798, 0.661, 20.418], [2.647, 4.669, 15.822], [8.57, 1.079, 18.715], [8.148, 5.023, 16.781], [1.046, 6.646, 12.667], [5.25, 9.41, 16.146], [1.591, 6.056, 18.311], [3.311, 3.419, 20.629], [8.982, 8.582, 15.178], [4.937, 1.487, 15.839], [8.274, 3.719, 18.513], [1.632, 8.56, 18.776], [9.62, 2.729, 12.002], [-0.134, 0.638, 20.398], [8.521, 1.446, 15.642], [1.571, 6.175, 16.135], [5.114, 6.124, 14.467], [1.774, 1.875, 12.189], [3.705, 4.552, 13.781], [2.37, 6.826, 14.377], [9.613, 10.509, 14.608]]}, "run_times": ["melt and quench of 2 cells with the learned potential PET-MAD, 64 runs (173 atoms): 2,969 to 5,810 s each on 4 vCPUs (AMD EPYC, Intel Xeon).", "r²SCAN relaxation in VASP, 127 runs (173 atoms): 1,730 to 6,597 s each on 16 vCPUs (AMD EPYC, Intel Xeon).", "HSE06 single point in VASP, 4 runs (173 atoms): 1,782 to 3,195 s each on 16 vCPUs (AMD EPYC, Intel Xeon).", "r²SCAN relaxation in VASP, with no result as it passed its time limit: 24,004 s on 16 vCPUs (Intel Xeon)."]}